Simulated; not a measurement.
{"formula": "SrAg3In9", "space_group": "C2/m", "property": "electric field gradients and quadrupole couplings", "method": {"name": "r²SCAN", "program": "dft", "known_error": "In our tests on 74 crystals, 83 quadrupole couplings of various elements lay typically 10% from the measured ones, and within 25% four times in five, though small ones can be far off."}, "notes": ["The gradients are for atoms at rest. Vzz is the tensor's principal value of largest size. A coupling is the size of eQVzz/h, for the isotope's tabulated quadrupole moment Q (Stone, IAEA, INDC(NDS)-0833, 2021). A site's number counts its element's sites in the structure's order.", "Spin–orbit coupling is left out, which can move the gradients at and beside In. In our tests it moved some heavy elements' by next to nothing, and Bi's in Bi₂Se₃ by over half."], "caution": "Some of these results are doubtful; see the notes after them.", "structure": {"cell": {"a": 5.905, "b": 14.964, "c": 7.632, "beta": 110.65}, "sites": [["Sr", "2a", 0, 0, 0], ["Ag", "2d", 0, 0.5, 0.5], ["Ag", "4e", 0.25, 0.25, 0], ["In", "2c", 0, 0, 0.5], ["In", "8j", 0.0921, 0.3905, 0.2126], ["In", "8j", 0.1649, 0.1796, 0.3418]], "relaxed_in": "r²SCAN", "starting_structure": "a calculated one from the Alexandria database"}, "values": {"sites": {"Sr": {"Vzz_1e21_V_per_m2": 0.84, "asymmetry": 0.79, "isotope": "87Sr", "quadrupole_coupling_size_MHz": 6.19, "highest_NQR_line_MHz": 0.978}, "Ag1": {"Vzz_1e21_V_per_m2": -1.78, "asymmetry": 0.48}, "Ag2": {"Vzz_1e21_V_per_m2": -2.1, "asymmetry": 0.61}, "In1": {"Vzz_1e21_V_per_m2": -4.2, "asymmetry": 0.99, "isotope": "115In", "quadrupole_coupling_size_MHz": 78.4, "highest_NQR_line_MHz": 12.0}, "In2": {"Vzz_1e21_V_per_m2": 5.41, "asymmetry": 0.72, "Vzz_axis": "at 88° to its shortest bond (to Ag)", "isotope": "115In", "quadrupole_coupling_size_MHz": 101, "highest_NQR_line_MHz": 16.1}, "In3": {"Vzz_1e21_V_per_m2": -5.97, "asymmetry": 0.82, "Vzz_axis": "at 47° to its shortest bond (to Ag)", "isotope": "115In", "quadrupole_coupling_size_MHz": 111, "highest_NQR_line_MHz": 17.5}}}, "ground_state": {"method": "r²SCAN", "program": "dft", "energy_above_hull_meV_per_atom": 55, "magnetic_order": "none"}, "notes_on_the_results": {"notes": ["By Löwdin's projections, In1's p orbital along the axis of Vzz holds 0.77 electrons, and the two across it 0.64 each on average; In2's p orbital along the axis of Vzz holds 0.62 electrons, and the two across it 0.73 each on average; In3's p orbital along the axis of Vzz holds 0.72 electrons, and the two across it 0.61 each on average. These counts move charge from anions to cations, so they compare only between sites with like neighbours, and to about 0.03 electron. In our tests an imbalance of under 0.2 electron followed the gradient poorly.", "At Sr, Ag1 and Ag2, a coarser mesh of k-points may change the gradient by up to a quarter, or by 0.04 × 10²¹ V/m² where it is small.", "Where the asymmetry is near 1, Vzz's sign and axis say little."]}, "run_times": {"this_property": ["r²SCAN single point with electric field gradients, 2 runs (13 atoms): 16 s (320 k-points) and 41 s (648 k-points) on 16 vCPUs (AMD EPYC).", "r²SCAN single point (13 atoms, 320 k-points): 33 s on 16 vCPUs (AMD EPYC).", "Together these used 24 vCPU-minutes."]}}